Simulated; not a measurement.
{"case": "As in place of Si at the interface of SiO₂ on Si(001), model with a dimer", "method": "The results below are calculated by density functional theory, and not measured. Each follows the name of its functional. The learned potential PET-MAD relaxed 278 starting structures. From its lowest and displacements of the best, r²SCAN in our DFT code (PAW, 500 eV, Gaussian smearing of 0.1 eV) relaxed 30 to 0.02 eV/Å on a shifted 3×3 k-mesh, and gave the listed sites' values on 6×6. The slab has a dipole correction. Its two ends are held, at the distance that PET-MAD's relaxation or else the clean cell gave, unless r²SCAN's stress across it was over 0.3 GPa and so reset that. HSE06, also in our DFT code, ran on the whole cell at r²SCAN's structures. Its value is its difference from r²SCAN on 3×3, added to r²SCAN's. Taking that on 2×2 instead moves the energies and shifts that are given by up to 0.05 eV. For the lower density, only each region's lowest site, and any undistorted rival of a distorted one, were relaxed again by r²SCAN in a wider cell, with spin where they had it and values on 3×3. The meshes leave a change of under about 0.03 eV between the densities unresolved. A site has spin only where a moment is given, but HSE06 also allows it on the others that have no wide gap. Nothing has spin–orbit coupling.", "check_against_measurements": "This method failed its check against measurements: at Si/SiO₂, r²SCAN missed six segregation energies from silicon's interior by 0.46 eV (root mean square), binding all five donors and acceptors 0.4 to 0.5 eV too weakly, and HSE06 did no better. Four energies that involve the oxide's interior put the dopant 2.5 to 4.6 eV too high there, and five potential steps missed measured changes in the band offset, mostly at unknown densities of dopant, by 1.06 eV, against 0.64 eV for guessing no change. No measurement tested the offsets themselves, which site is lowest, or any interface but SiO₂ on Si and on SiC.", "numerical_checks": "In 13 cases at insulators, r²SCAN single points in VASP came within 0.06 eV of our DFT code's for one segregation energy each and any shift, and a finer k-mesh moved those by up to 0.03 eV. A longer search found one lower site for that energy, of N by 0.18 eV, and a form of Se in Si that only a dense sheet can take.", "limits": "This is one ordered interface at 0 K, with one dopant atom in each cell. It has no steps, dislocations, vacancies, clusters or second phases, which can dominate a real sample, and nothing tests whether so much of the dopant would dissolve.", "interface": "Calculated figures here are r²SCAN's, unless another method is named. The slab has 29 Å of Si(001), at r²SCAN's lattice constant (a = 5.444 Å), under 14 Å of SiO₂. The oxide is one small network of SiO₄ tetrahedra, of about 2.2 g/cm³ on average, which stands in for the glass but repeats with the cell. The middle of its widest cage is about 2.9 Å from the nearest atom. No bond dangles, and hydrogen closes both outer faces. The cell has four Si atoms that bond both to O and to the semiconductor, with which they are counted. They lie in one plane, and of them two have one O neighbour and two have two O neighbours. One O atom bridges two of them. Two of them form a dimer. It is from 288 networks that were annealed by switching bonds under a model of springs. Of the denser ones with this bonding, the learned potential PET-MAD picked and annealed four of low energy, and r²SCAN's energies chose among those. A real interface has many local structures, and this is only one. It was relaxed in r²SCAN with its top free, and its outer atoms at both ends are held from then on. Two dozen coolings of 3 ps with PET-MAD, which began at 700 to 1900 K, all returned to it.", "definitions": "The segregation energy is that of the cell with As on the lowest site found at the interface, less that with it on the lowest found in one side's interior, both in place of Si. It is negative where the dopant prefers the interface, which reaches from about 3.9 Å under the boundary to 4.0 Å over it. The boundary is the height at which Si, below, meets SiO₂. The energies in sites count from that lowest site at the interface. Every cell is neutral and has one dopant, so in an interior too the dopants form a sheet. Its carriers can pass to the other side, 1 to 2 nm away, so that reference isn't a bulk crystal's at a set Fermi level. The shift, or potential step, is the rise that the dopant gives to the bands of SiO₂ against those of Si, from the electrostatic potential at each side's deep atoms. As was also tried in place of O or as an interstitial, with DFT only where the potential put that near the lowest. Sites that replace different atoms are compared at the chemical potentials that the crystals Si and SiO₂ set, which is the oxygen-poor limit, with silica or germania in the quartz form.", "warnings": ["Some of these results are doubtful; see the notes after them."], "dopant_density_in_1e14_per_cm2": 1.69, "segregation_energy_eV": {"from the interior of Si": {"r2SCAN": -0.1, "HSE06": -0.09}, "from the interior of SiO₂": {"r2SCAN": null, "HSE06": null}}, "potential_step_eV": {"r2SCAN": -0.53, "HSE06": -0.51}, "lowest_site_at_the_interface": {"relaxed_in": "r2SCAN", "place": "the second atomic layer of Si", "sort": "in place of Si", "height_over_the_boundary_A": -1.9, "neighbours": "4 Si at 2.41 to 2.43 Å", "replaces_atom": 7}, "partition_energy_eV": {"inside SiO₂ less inside Si": {"r2SCAN": null, "HSE06": null}}, "at_a_lower_density_in_r2SCAN": {"dopant_density_in_1e14_per_cm2": 0.84, "segregation_energy_eV": {"from the interior of Si": -0.21, "from the interior of SiO₂": null}, "potential_step_eV": -0.34, "neighbours_at_the_interface": "4 Si at 2.41 to 2.43 Å"}, "sites": [{"relaxed_in": "r2SCAN", "place": "the interior of Si", "sort": "in place of Si", "height_over_the_boundary_A": -12.8, "neighbours": "4 Si at 2.44 Å", "replaces_atom": 37, "counts_as_the_interface": false, "energy_eV": {"r2SCAN": 0.1, "HSE06": 0.09}}, {"relaxed_in": "r2SCAN", "place": "the sixth atomic layer of Si", "sort": "in place of Si", "height_over_the_boundary_A": -7.4, "neighbours": "4 Si at 2.43 to 2.45 Å", "replaces_atom": 24, "counts_as_the_interface": false, "energy_eV": {"r2SCAN": 0.14}, "raises_the_upper_ends_levels_against_the_lowers_by_eV": {"r2SCAN": -0.2}}, {"relaxed_in": "r2SCAN", "place": "the third atomic layer of Si", "sort": "in place of Si", "height_over_the_boundary_A": -3.3, "neighbours": "4 Si at 2.41 to 2.46 Å", "replaces_atom": 10, "counts_as_the_interface": true, "energy_eV": {"r2SCAN": 0.14}, "potential_step_eV": {"r2SCAN": -0.33}}, {"relaxed_in": "r2SCAN", "place": "the second atomic layer of Si", "sort": "in place of Si", "height_over_the_boundary_A": -1.9, "neighbours": "4 Si at 2.37 to 2.41 Å", "replaces_atom": 5, "counts_as_the_interface": true, "energy_eV": {"r2SCAN": 0.01, "HSE06": 0.01}, "potential_step_eV": {"r2SCAN": -0.52, "HSE06": -0.5}}, {"relaxed_in": "r2SCAN", "place": "the second atomic layer of Si", "sort": "in place of Si", "height_over_the_boundary_A": -1.9, "neighbours": "4 Si at 2.41 to 2.43 Å", "replaces_atom": 7, "counts_as_the_interface": true, "energy_eV": {"r2SCAN": 0.0, "HSE06": 0.0}, "potential_step_eV": {"r2SCAN": -0.53, "HSE06": -0.51}}, {"relaxed_in": "r2SCAN", "place": "the second atomic layer of Si", "sort": "in place of Si", "height_over_the_boundary_A": -1.9, "neighbours": "4 Si at 2.41 to 2.44 Å", "replaces_atom": 8, "counts_as_the_interface": true, "energy_eV": {"r2SCAN": 0.04}, "potential_step_eV": {"r2SCAN": -0.56}}, {"relaxed_in": "r2SCAN", "place": "the first atomic layer of Si", "sort": "in place of Si", "height_over_the_boundary_A": -0.9, "neighbours": "1 O at 1.83 Å and 3 Si at 2.38 to 2.49 Å", "replaces_atom": 1, "counts_as_the_interface": true, "energy_eV": {"r2SCAN": 1.49}, "potential_step_eV": {"r2SCAN": -0.38}}, {"relaxed_in": "r2SCAN", "place": "the interior of SiO₂", "sort": "in place of Si", "height_over_the_boundary_A": 6.5, "neighbours": "4 O at 1.74 to 1.90 Å", "replaces_atom": 104, "moment_muB": {"r2SCAN": 1.0}, "counts_as_the_interface": false, "energy_eV": {"r2SCAN": 6.49, "HSE06": 6.35}, "raises_the_upper_ends_levels_against_the_lowers_by_eV": {"r2SCAN": -0.19}}, {"relaxed_in": "r2SCAN", "place": "the interior of SiO₂", "sort": "in place of O", "height_over_the_boundary_A": 7.3, "neighbours": "2 Si at 2.30 to 2.31 Å", "replaces_atom": 121, "moved_off_that_site_A": 1.1, "moment_muB": {"r2SCAN": 1.0}, "counts_as_the_interface": false, "energy_eV": {"r2SCAN": 1.35}}, {"relaxed_in": "r2SCAN", "place": "the interior of SiO₂", "sort": "in place of O", "height_over_the_boundary_A": 9.4, "neighbours": "2 Si at 2.30 Å", "replaces_atom": 152, "moved_off_that_site_A": 1.0, "moment_muB": {"r2SCAN": 1.0}, "counts_as_the_interface": false, "energy_eV": {"r2SCAN": 1.46}}], "change_in_an_electrons_potential_energy": {"about": "In r²SCAN, with the dopant on that lowest site: the median over the other atoms in slices of 4 Å, against the deep atoms of Si.", "height_over_the_boundary_A": [-29, -26, -22, -18, -14, -10, -6, -2, 2, 6, 10, 13], "eV": [0.01, 0.01, 0.0, -0.01, -0.04, -0.12, -0.27, -0.5, -0.53, -0.53, -0.53, -0.53]}, "why_null": ["For r²SCAN's segregation energy from SiO₂, HSE06's segregation energy from SiO₂, r²SCAN's partition energy, HSE06's partition energy and the lower density's energy from SiO₂: such values for the interior of SiO₂ missed measurements by 2.5 eV or more, so the calculated energies in the oxide are given only in sites."], "structures": {"about": "Cartesian positions in Å, both relaxed in r²SCAN. The doped one has the lowest site at the interface, and began from PET-MAD's relaxed structure. Atoms count from 1.", "cell": [[7.6995, 0.0, 0.0], [0.0, 7.6995, 0.0], [0.0, 0.0, 58.105]], "boundary_z": 36.54, "held_atoms": [81, 82, 83, 84, 85, 86, 87, 88, 89, 90, 91, 92, 93, 94, 95, 96, 98, 99, 109, 112, 116, 117, 118, 119, 120, 128, 148, 150, 154, 157], "clean": ["Si 3.830 1.263 35.809", "Si 3.922 6.500 35.862", "Si 7.615 1.590 35.903", "Si 0.097 6.150 36.073", "Si 5.727 1.867 34.569", "Si 5.851 5.806 34.713", "Si 1.895 1.874 34.628", "Si 1.983 5.842 34.683", "Si 5.769 3.874 33.346", "Si 5.833 7.651 33.209", "Si 1.900 7.689 33.209", "Si 1.948 3.868 33.367", "Si 3.854 3.864 31.965", "Si 3.865 7.675 31.903", "Si 0.016 7.686 31.830", "Si 0.014 3.861 31.989", "Si 3.871 1.935 30.589", "Si 3.849 5.754 30.554", "Si 0.018 1.961 30.566", "Si 0.008 5.734 30.543", "Si 5.786 1.942 29.212", "Si 5.777 5.752 29.196", "Si 1.948 1.938 29.214", "Si 1.933 5.751 29.187", "Si 5.779 3.843 27.824", "Si 5.786 0.001 27.861", "Si 1.934 0.001 27.857", "Si 1.942 3.838 27.823", "Si 3.860 3.843 26.462", "Si 3.860 0.000 26.494", "Si 0.009 0.000 26.492", "Si 0.010 3.842 26.474", "Si 3.859 1.914 25.115", "Si 3.860 5.779 25.120", "Si 0.007 1.916 25.118", "Si 0.010 5.775 25.125", "Si 5.783 1.917 23.755", "Si 5.785 5.775 23.761", "Si 1.932 1.917 23.757", "Si 1.933 5.776 23.761", "Si 5.782 3.848 22.401", "Si 5.784 7.695 22.393", "Si 1.931 7.696 22.394", "Si 1.932 3.848 22.402", "Si 3.857 3.848 21.040", "Si 3.857 7.696 21.035", "Si 0.007 7.696 21.033", "Si 0.007 3.848 21.040", "Si 3.856 1.923 19.677", "Si 3.856 5.771 19.675", "Si 0.006 1.924 19.676", "Si 0.006 5.770 19.675", "Si 5.780 1.924 18.315", "Si 5.780 5.772 18.315", "Si 1.931 1.924 18.315", "Si 1.931 5.772 18.314", "Si 5.779 3.848 16.953", "Si 5.779 7.698 16.955", "Si 1.930 7.698 16.955", "Si 1.930 3.848 16.953", "Si 3.854 3.848 15.593", "Si 3.854 7.698 15.594", "Si 0.004 7.698 15.594", "Si 0.004 3.848 15.593", "Si 3.853 1.923 14.232", "Si 3.853 5.774 14.233", "Si 0.003 1.923 14.233", "Si 0.003 5.774 14.233", "Si 5.778 1.924 12.872", "Si 5.778 5.774 12.872", "Si 1.928 1.924 12.872", "Si 1.928 5.774 12.872", "Si 5.777 3.849 11.512", "Si 5.777 7.699 11.512", "Si 1.927 7.699 11.512", "Si 1.927 3.849 11.512", "Si 3.851 3.850 10.153", "Si 3.851 7.699 10.153", "Si 0.002 7.699 10.153", "Si 0.002 3.850 10.153", "Si 3.850 1.925 8.796", "Si 3.850 5.775 8.796", "Si 0.000 1.925 8.796", "Si 0.000 5.775 8.796", "Si 5.775 1.925 7.435", "Si 5.775 5.775 7.435", "Si 1.925 1.925 7.435", "Si 1.925 5.775 7.435", "H 5.775 0.771 6.500", "H 5.775 3.079 6.500", "H 5.775 6.929 6.500", "H 5.775 4.621 6.500", "H 1.925 3.079 6.500", "H 1.925 0.771 6.500", "H 1.925 4.621 6.500", "H 1.925 6.929 6.500", "Si 1.109 3.950 45.165", "Si 5.437 2.076 50.558", "Si 6.949 4.697 50.034", "Si 6.083 6.039 40.873", "Si 1.454 1.525 43.105", "Si 0.910 3.079 47.998", "Si 0.794 5.236 39.064", "Si 4.507 4.910 42.997", "Si 0.337 2.248 38.774", "Si 6.511 1.343 41.305", "Si 6.026 1.675 47.496", "Si 2.618 6.668 44.415", "Si 4.145 6.074 49.707", "Si 3.233 1.539 38.738", "Si 3.758 6.263 38.941", "Si 2.687 3.305 50.398", "Si 4.495 6.831 46.813", "Si 5.667 4.126 45.659", "Si 3.756 2.657 41.415", "H 1.689 3.427 51.462", "H 5.934 0.977 51.385", "H 3.866 7.063 50.750", "H 0.195 5.395 50.906", "O 5.722 5.689 49.702", "O 1.626 0.108 43.859", "O 2.267 5.815 39.336", "O 0.057 1.557 42.300", "O 5.256 5.469 46.432", "O 1.645 3.619 46.664", "O 5.381 2.872 46.626", "O 0.824 3.659 39.358", "O 6.391 3.371 50.792", "O 7.639 1.843 47.582", "O 3.809 6.324 43.363", "O 2.680 1.639 42.053", "O 7.213 4.153 45.229", "O 4.766 4.022 44.323", "O 5.286 2.279 41.771", "O 5.909 5.144 42.211", "O 3.597 2.680 39.808", "O 7.659 0.040 36.420", "O 3.922 0.153 39.166", "O 1.478 2.738 44.167", "O 6.929 1.640 39.766", "O 3.807 1.986 37.297", "O 3.997 5.891 37.389", "O 3.793 6.695 48.260", "O 3.478 4.116 42.036", "O 7.508 5.894 40.150", "O 7.686 4.257 48.649", "O 0.274 5.459 37.543", "O 3.237 4.766 49.974", "O 4.905 5.593 39.848", "O 2.010 2.610 49.087", "O 5.631 0.280 46.811", "O 3.315 7.191 45.774", "O 7.456 2.463 37.278", "O 3.904 2.405 50.969", "O 5.945 7.550 41.372", "O 1.779 5.318 44.667", "O 5.423 1.689 48.990", "O 1.633 1.280 38.684"], "doped": ["Si 3.901 1.183 35.820", "Si 3.931 6.470 35.874", "Si 7.564 1.587 35.919", "Si 0.103 6.142 36.082", "Si 5.727 1.864 34.565", "Si 5.859 5.825 34.735", "As 1.907 1.859 34.637", "Si 1.992 5.819 34.723", "Si 5.779 3.887 33.378", "Si 5.834 7.646 33.224", "Si 1.927 7.628 33.193", "Si 1.947 3.898 33.333", "Si 3.875 3.855 31.967", "Si 3.890 7.682 31.910", "Si 0.017 7.693 31.842", "Si 0.002 3.851 31.995", "Si 3.874 1.935 30.584", "Si 3.848 5.752 30.562", "Si 0.020 1.957 30.566", "Si 0.016 5.739 30.555", "Si 5.791 1.940 29.213", "Si 5.781 5.755 29.209", "Si 1.950 1.942 29.216", "Si 1.935 5.751 29.197", "Si 5.782 3.846 27.831", "Si 5.787 -0.001 27.865", "Si 1.934 0.001 27.864", "Si 1.944 3.842 27.827", "Si 3.864 3.847 26.466", "Si 3.860 0.000 26.497", "Si 0.010 0.000 26.495", "Si 0.011 3.845 26.475", "Si 3.860 1.916 25.118", "Si 3.860 5.781 25.122", "Si 0.007 1.918 25.120", "Si 0.010 5.777 25.125", "Si 5.784 1.919 23.757", "Si 5.785 5.778 23.761", "Si 1.933 1.920 23.759", "Si 1.934 5.778 23.760", "Si 5.782 3.850 22.400", "Si 5.783 7.697 22.392", "Si 1.932 7.698 22.393", "Si 1.932 3.849 22.400", "Si 3.857 3.849 21.037", "Si 3.857 7.698 21.032", "Si 0.008 7.698 21.030", "Si 0.007 3.850 21.037", "Si 3.856 1.925 19.672", "Si 3.855 5.773 19.671", "Si 0.006 1.926 19.672", "Si 0.006 5.773 19.671", "Si 5.780 1.925 18.309", "Si 5.780 5.773 18.309", "Si 1.930 1.925 18.309", "Si 1.930 5.773 18.308", "Si 5.779 3.849 16.945", "Si 5.779 7.699 16.947", "Si 1.929 7.699 16.947", "Si 1.929 3.849 16.945", "Si 3.854 3.849 15.583", "Si 3.854 7.699 15.584", "Si 0.004 7.699 15.584", "Si 0.004 3.849 15.583", "Si 3.852 1.925 14.221", "Si 3.852 5.775 14.221", "Si 0.003 1.925 14.221", "Si 0.003 5.775 14.222", "Si 5.777 1.925 12.859", "Si 5.777 5.775 12.859", "Si 1.927 1.925 12.859", "Si 1.927 5.775 12.859", "Si 5.776 3.850 11.498", "Si 5.776 7.699 11.497", "Si 1.926 7.699 11.497", "Si 1.926 3.850 11.497", "Si 3.851 3.850 10.136", "Si 3.851 7.700 10.136", "Si 0.001 7.700 10.136", "Si 0.001 3.850 10.136", "Si 3.850 1.925 8.777", "Si 3.850 5.775 8.777", "Si 0.000 1.925 8.777", "Si 0.000 5.775 8.777", "Si 5.775 1.925 7.416", "Si 5.775 5.775 7.416", "Si 1.925 1.925 7.416", "Si 1.925 5.775 7.416", "H 5.775 0.771 6.482", "H 5.775 3.079 6.482", "H 5.775 6.929 6.482", "H 5.775 4.621 6.482", "H 1.925 3.079 6.482", "H 1.925 0.771 6.482", "H 1.925 4.621 6.482", "H 1.925 6.929 6.482", "Si 1.100 3.955 45.160", "Si 5.437 2.076 50.558", "Si 6.949 4.697 50.034", "Si 6.080 6.042 40.879", "Si 1.456 1.537 43.097", "Si 0.909 3.080 47.997", "Si 0.802 5.249 39.079", "Si 4.491 4.910 42.994", "Si 0.357 2.256 38.798", "Si 6.506 1.354 41.307", "Si 6.023 1.675 47.495", "Si 2.608 6.676 44.417", "Si 4.145 6.074 49.707", "Si 3.231 1.528 38.720", "Si 3.765 6.247 38.925", "Si 2.687 3.305 50.398", "Si 4.498 6.829 46.812", "Si 5.657 4.121 45.655", "Si 3.757 2.655 41.401", "H 1.689 3.427 51.462", "H 5.934 0.977 51.385", "H 3.866 7.063 50.750", "H 0.195 5.395 50.906", "O 5.722 5.689 49.702", "O 1.629 0.130 43.867", "O 2.268 5.845 39.351", "O 0.053 1.560 42.301", "O 5.260 5.467 46.431", "O 1.639 3.618 46.658", "O 5.371 2.869 46.626", "O 0.858 3.668 39.362", "O 6.391 3.371 50.792", "O 7.636 1.845 47.581", "O 3.786 6.321 43.356", "O 2.670 1.642 42.029", "O 7.201 4.131 45.218", "O 4.744 4.025 44.324", "O 5.282 2.282 41.788", "O 5.899 5.156 42.223", "O 3.632 2.660 39.789", "O 7.752 0.051 36.408", "O 3.954 0.144 39.090", "O 1.489 2.763 44.145", "O 6.918 1.676 39.770", "O 3.718 1.996 37.250", "O 3.990 5.811 37.389", "O 3.795 6.694 48.259", "O 3.474 4.116 42.019", "O 7.511 5.885 40.175", "O 7.687 4.258 48.650", "O 0.259 5.477 37.568", "O 3.237 4.766 49.974", "O 4.905 5.594 39.854", "O 2.010 2.610 49.087", "O 5.633 0.278 46.810", "O 3.318 7.189 45.773", "O 7.505 2.469 37.284", "O 3.904 2.405 50.969", "O 5.941 7.560 41.358", "O 1.752 5.338 44.676", "O 5.423 1.689 48.990", "O 1.632 1.262 38.745"]}, "notes_on_the_results": {"warnings": ["The doped cell has a partly filled band. So its step includes the band bending in Si by any carriers that balance the dopant's charge, and isn't a change in the band offset."]}, "run_times": ["r²SCAN relaxation in our DFT code, 38 runs (158 to 316 atoms): 87 to 875 s each on 16 vCPUs (AMD EPYC).", "search of the dopant's sites with the learned potential PET-MAD (158 atoms): 491 s on 16 vCPUs (Intel Xeon).", "r²SCAN single point in our DFT code, 26 runs (2 to 316 atoms): 4 to 358 s each on 16 vCPUs (AMD EPYC).", "r²SCAN single point in our DFT code, 4 runs (158 to 316 atoms): 249 to 340 s each on 32 vCPUs (AMD EPYC).", "HSE06 single point in our DFT code, 4 runs (158 atoms): 99 to 267 s each on 16 vCPUs (AMD EPYC).", "HSE06 single point in our DFT code, 6 runs (158 atoms): 275 to 307 s each on 32 vCPUs (AMD EPYC).", "run in our DFT code that needed a larger machine, 2 runs (158 atoms): 397 to 505 s each on 16 vCPUs (AMD EPYC).", "r²SCAN relaxation in our DFT code (316 atoms): 365 s on 32 vCPUs (AMD EPYC).", "r²SCAN band edges of a bulk crystal in our DFT code, 2 runs (2 atoms): 4 to 5 s each on 16 vCPUs (AMD EPYC).", "HSE06 band edges of a bulk crystal in our DFT code (2 atoms): 6 s on 16 vCPUs (AMD EPYC)."]}